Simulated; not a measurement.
{"formula": "Zr2VGa2", "space_group": "P4/mbm", "property": "Bader charges", "method": {"name": "r²SCAN, with Bader's analysis of the density", "program": "our DFT code", "known_error": "In our tests on over 100 crystals, our DFT code's and VASP's mean charges of an element differed by 0.01 e in the median, and by about 0.3 e at most, in perchlorates, where our DFT code's match a calculation with all the electrons."}, "notes": ["A Bader charge is not an oxidation state: in a salt it's usually smaller, and in an alloy it also counts how the atoms share the space.", "Our own script averages the atoms' charges, and gives any maximum of the density on a bond between two like atoms of a non-metal or metalloid to those atoms.", "Electrons between the atoms, as in an electride, count as an atom's unless the density has a maximum there.", "The remaining notes are on the crystal's structure and ground state.", "r²SCAN can give a metal moments that are too large, or that the real one lacks, and can choose the wrong order."], "values": {"mean_charges_e": {"Zr": 1.33, "V": 0.35, "Ga": -1.51}, "mean_basin_volumes_Å3": {"Zr": 16.0, "V": 17.1, "Ga": 21.6}}, "structure": {"cell": {"a": 6.971, "c": 3.801}, "sites": [["Zr", "4g", 0.1759, 0.6759, 0], ["V", "2b", 0, 0, 0.5], ["Ga", "4h", 0.3737, 0.8737, 0.5]], "relaxed_in": "r²SCAN", "starting_structure": "a calculated one from the Alexandria database"}, "ground_state": {"method": "r²SCAN", "program": "our DFT code", "energy_above_hull_meV_per_atom": 0, "magnetic_order": "antiferromagnetic"}, "run_times": {"this_property": ["Our DFT code, r²SCAN single point with Bader charges (20 atoms, 250 k-points, spin-polarised): 37 s on 16 vCPUs (AMD EPYC)."]}}